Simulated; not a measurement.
{"formula": "VW4Cr", "space_group": "P4/mmm", "property": "relaxed structure and formation energy", "method": {"name": "r²SCAN", "program": "our DFT code", "known_error": "On alloys and other crystals with few anions or none in our tests, it missed measured formation enthalpies by 0.05 eV per atom and volumes by 1.5% on average. Its competing phases and elements may have used any of our builds. Put on one zero, their energies agreed within 0.13 meV per atom in nine of ten, but about one magnetic run in fifty ended in another state."}, "notes": ["A learned potential took the relaxation's first steps, and DFT finished it. No distortion of lower symmetry was looked for, except any that an order of spins or orbitals brings, so the crystal may be unstable against one.", "The values with spin–orbit coupling rest on a further run, with no atom moved. All the others leave it out. In our tests on six compounds, our DFT code and VASP differed by 0.01 eV per atom on average in the coupling's effect on the formation energy.", "The hull is built from a list of measured and predicted phases of these elements, in the same method. Most of those were relaxed by a learned potential and then loosely by DFT, which in a few left the potential's cell as it was.", "In our tests the cohesive energies of 22 transition metals missed by 0.4 eV per atom on average, and a compound carries its elements' errors in proportion.", "The states at the Fermi level are averaged over about 0.1 eV.", "A label such as W1 counts that element's sites, in the structure's order.", "The formation energy is relative to bcc V, bcc W and antiferromagnetic bcc Cr.", "Our list of phases has no other structure of this formula, so none was compared.", "r²SCAN puts the magnetic metals Cr, Fe and Co too low in energy beside many of their compounds, so one that has been made can seem unstable, most of all where that element is among its competing phases. In our tests, the formation energies of CoSb, Co₂P, Zr₂Co, HfCo₂, FeGe, FeSi and Cr₃Si lay about 0.1 to 0.2 eV per atom above measured ones, but those of Pt's alloys with Cr or Fe (CrPt₃, FePt, FePt₃ and Fe₃Pt) lay about as far below."], "values": {"formation_energy_eV_per_atom": 0.015, "energy_above_hull_meV_per_atom": 82, "cohesive_energy_eV_per_atom": 6.66, "band_gap_eV": 0.0, "states_at_fermi_level_per_eV_per_atom": 0.41, "unenhanced_sommerfeld_coefficient_mJ_per_K2_per_mol_of_atoms": 0.97, "density_g_per_cm3": 15.78, "volume_Å3_per_atom": 14.71, "magnetic_order": "none", "formation_energy_with_spin_orbit_eV_per_atom": 0.026, "band_gap_with_spin_orbit_eV": 0.0, "states_at_fermi_level_with_spin_orbit_per_eV_per_atom": 0.43, "dimensions_of_bonding": 3, "is_polar": false, "nearest_neighbours_Å": {"W–Cr": 2.64, "V–W": 2.67}, "neighbours": {"V": "10 W (8 at 2.67 and 2 at 3.13 Å) and 4 V at 3.09 Å", "W1": "4 Cr at 2.64 Å, 9 W (4 at 2.71, 1 at 2.98 and 4 at 3.09 Å) and 1 V at 3.13 Å", "W2": "4 V at 2.67 Å, 9 W (4 at 2.71, 1 at 3.06 and 4 at 3.09 Å) and 1 Cr at 3.09 Å", "Cr": "10 W (8 at 2.64 and 2 at 3.09 Å) and 4 Cr at 3.09 Å"}, "lowest_mixture_of_other_formulas": [{"formula": "V2W7", "space_group": "P-3m1", "share_of_atoms": 0.643, "formation_energy_eV_per_atom": -0.087, "structure_is_by_analogy": true}, {"formula": "VW7", "space_group": "P4/mmm", "share_of_atoms": 0.191, "formation_energy_eV_per_atom": -0.056, "structure_is_from": "OQMD"}, {"formula": "Cr", "share_of_atoms": 0.167}], "energy_above_that_mixture_meV_per_atom": 82}, "structure": {"cell": {"a": 3.089, "c": 9.245}, "sites": [["V", "1a", 0, 0, 0], ["W", "2g", 0, 0, 0.339], ["W", "2h", 0.5, 0.5, 0.1656], ["Cr", "1d", 0.5, 0.5, 0.5]], "relaxed_in": "r²SCAN", "before_relaxation": {"source": "a calculated one from the Alexandria database", "space_group": "P4/mmm", "cell": {"a": 3.106, "c": 9.315}, "sites": [["V", "1a", 0, 0, 0], ["W", "2g", 0, 0, 0.3388], ["W", "2h", 0.5, 0.5, 0.1656], ["Cr", "1d", 0.5, 0.5, 0.5]]}}, "notes_on_the_results": {"notes": ["No lower state came from starting with parallel or opposed spins."]}, "run_times": {"relaxation_and_ground_state": ["The learned potential PET-OMat, first guess at the structure, which DFT may not use (6 atoms): 11 s on 4 vCPUs (AMD EPYC).", "Our DFT code, r²SCAN single point, 18 runs: from 7 s (6 atoms, 384 k-points, light settings) to 38 s (12 atoms, 196 k-points, spin-polarised, light settings) on 4 vCPUs (AMD EPYC), summing to 5.7 min.", "Our DFT code, r²SCAN single point (24 atoms, 96 k-points, spin-polarised, light settings): 22 s on 16 vCPUs (AMD EPYC).", "Our DFT code, r²SCAN relaxation (6 atoms, 432 k-points, 4 steps): 10 s on 4 vCPUs (AMD EPYC).", "Our DFT code, r²SCAN relaxation, 5 runs: from 11 s (6 atoms, 968 k-points, 5 steps) to 32 s (12 atoms, 196 k-points, spin-polarised, 8 steps) on 16 vCPUs (AMD EPYC), summing to 97 s.", "Our DFT code, r²SCAN single point with band energies (6 atoms, 486 k-points, bands at 234 k-points): 17 s on 4 vCPUs (AMD EPYC).", "Our DFT code, r²SCAN single point with density of states (6 atoms, 200 k-points, 1,600-point k-mesh for the density of states): 12 s on 4 vCPUs (AMD EPYC).", "Our DFT code, r²SCAN+SOC single point with density of states (6 atoms, 200 k-points, 1,600-point k-mesh for the density of states): 12 s on 16 vCPUs (AMD EPYC).", "Together these used 61 vCPU-minutes."]}}